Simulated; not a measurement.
{"formula": "FeCoPdPt", "space_group": "I-4m2", "property": "relaxed structure and formation energy", "method": {"name": "r²SCAN", "program": "dft", "known_error": "On magnetic metals in our tests, it missed measured formation enthalpies by 0.08 eV per atom and volumes by 2% on average. Its competing phases and elements may have used any of our builds. Put on one zero, their energies agreed within 0.13 meV per atom in nine of ten, but about one magnetic run in fifty ended in another state."}, "notes": ["A learned potential took the relaxation's first steps, and DFT finished it. No distortion of lower symmetry was looked for, except any that an order of spins or orbitals brings, so the crystal may be unstable against one.", "The values with spin–orbit coupling rest on a further run, with no atom moved and the spins started along c. All the others leave it out.", "The hull is built from a list of measured and predicted phases of these elements, in the same method. Most of those were relaxed by a learned potential and then loosely by DFT, which in a few left the potential's cell as it was.", "In our tests the cohesive energies of 22 transition metals missed by 0.4 eV per atom on average, and a compound carries its elements' errors in proportion.", "The states at the Fermi level are averaged over about 0.1 eV.", "Our list of phases has no other structure of this formula, so none was compared.", "r²SCAN puts the magnetic metals Cr, Fe and Co too low in energy beside many of their compounds, so one that has been made can seem unstable, most of all where that element is among its competing phases. In our tests, the formation energies of CoSb, Co₂P, Zr₂Co, HfCo₂, FeGe, FeSi and Cr₃Si lay about 0.1 to 0.2 eV per atom above measured ones, but those of Pt's alloys with Cr or Fe (CrPt₃, FePt, FePt₃ and Fe₃Pt) lay about as far below.", "r²SCAN can give a metal moments that are too large, or that the real one lacks, and can choose the wrong order."], "values": {"formation_energy_eV_per_atom": -0.195, "energy_above_hull_meV_per_atom": 27, "cohesive_energy_eV_per_atom": 4.99, "band_gap_eV": 0.0, "states_at_fermi_level_per_eV_per_atom": 0.44, "unenhanced_sommerfeld_coefficient_mJ_per_K2_per_mol_of_atoms": 1.04, "density_g_per_cm3": 12.76, "volume_Å3_per_atom": 13.55, "magnetic_order": "ferromagnetic", "kind_of_order_is_decided_in_this_method": true, "net_moment_μB_per_formula_unit": 6.02, "formation_energy_with_spin_orbit_eV_per_atom": -0.188, "band_gap_with_spin_orbit_eV": 0.0, "states_at_fermi_level_with_spin_orbit_per_eV_per_atom": 0.46, "dimensions_of_bonding": 3, "is_polar": false, "nearest_neighbours_Å": {"Co–Pd": 2.66, "Fe–Pd": 2.66, "Fe–Pt": 2.66}, "neighbours": {"Fe": "4 Pd at 2.66 Å, 4 Pt at 2.66 Å and 4 Co at 2.71 Å [cuboctahedron]", "Co": "4 Pd at 2.66 Å, 4 Pt at 2.66 Å and 4 Fe at 2.71 Å [cuboctahedron]", "Pd": "4 Fe at 2.66 Å, 4 Co at 2.66 Å and 4 Pt at 2.71 Å [cuboctahedron]", "Pt": "4 Fe at 2.66 Å, 4 Co at 2.66 Å and 4 Pd at 2.71 Å [cuboctahedron]"}, "shortest_distances_of_other_pairs_Å": {"Fe–Fe": 3.83, "Co–Co": 3.83, "Pd–Pd": 3.83, "Pt–Pt": 3.83}, "lowest_mixture_of_other_formulas": [{"formula": "FeCoPt2", "space_group": "P4/mmm", "share_of_atoms": 0.452, "formation_energy_eV_per_atom": -0.293, "structure_is_from": "OQMD"}, {"formula": "Fe2Pd7", "space_group": "Fmmm", "share_of_atoms": 0.321, "formation_energy_eV_per_atom": -0.157, "structure_is_by_analogy": true}, {"formula": "FeCo", "space_group": "Pm-3m", "share_of_atoms": 0.131, "formation_energy_eV_per_atom": -0.219, "structure_is_from": "the Materials Project"}, {"formula": "Co3Pt", "space_group": "P6_3/mmc", "share_of_atoms": 0.095, "formation_energy_eV_per_atom": -0.117, "structure_is_from": "the Materials Project"}], "energy_above_that_mixture_meV_per_atom": 27}, "structure": {"cell": {"a": 3.826, "c": 7.406}, "sites": [["Fe", "2a", 0, 0, 0], ["Co", "2b", 0, 0, 0.5], ["Pd", "2c", 0, 0.5, 0.25], ["Pt", "2d", 0, 0.5, 0.75]], "relaxed_in": "r²SCAN", "before_relaxation": {"source": "a calculated one from the Alexandria database", "space_group": "I-4m2", "cell": {"a": 3.829, "c": 7.488}, "sites": [["Fe", "2a", 0, 0, 0], ["Co", "2b", 0, 0, 0.5], ["Pd", "2c", 0, 0.5, 0.25], ["Pt", "2d", 0, 0.5, 0.75]]}}, "notes_on_the_results": {"notes": ["The formation energy is relative to ferromagnetic bcc Fe, ferromagnetic fcc Co (lower in r²SCAN than its usual form), fcc Pd (ferromagnetic in r²SCAN, unlike the real metal; the moments lower that metal by about 10 meV per Pd atom) and fcc Pt."]}, "run_times": {"relaxation_and_ground_state": ["The learned potential PET-OMat, first guess at the structure, which DFT may not use (4 atoms): 9 s on 4 vCPUs (AMD EPYC).", "r²SCAN single point, 13 runs: from 8 s (4 atoms, 600 k-points, light settings) to 51 s (16 atoms, 200 k-points, spin-polarised, light settings) on 4 vCPUs (AMD EPYC), summing to 5.3 min.", "r²SCAN single point, 3 runs (16 atoms, spin-polarised): from 17 s (150 k-points, light settings) to 35 s (392 k-points) on 16 vCPUs (AMD EPYC), summing to 71 s.", "r²SCAN relaxation (4 atoms, 800 k-points, spin-polarised, 5 steps): 20 s on 4 vCPUs (AMD EPYC).", "r²SCAN relaxation, 4 runs (spin-polarised): from 14 s (8 atoms, 384 k-points, 6 steps) to 33 s (16 atoms, 196 k-points, 5 steps) on 16 vCPUs (AMD EPYC), summing to 1.7 min.", "r²SCAN single point (8 atoms, 300 k-points, spin-polarised, light settings): 58 s on 4 vCPUs (AMD EPYC).", "r²SCAN single point with band energies (4 atoms, 3,888 k-points, bands at 336 k-points, spin-polarised): 22 s on 16 vCPUs (AMD EPYC).", "r²SCAN single point with density of states (4 atoms, 15×15×15 k-mesh, spin-polarised): 17 s on 16 vCPUs (AMD EPYC).", "r²SCAN+SOC single point with density of states (4 atoms, 15×15×15 k-mesh): 33 s on 16 vCPUs (AMD EPYC).", "Together these used 93 vCPU-minutes."]}}